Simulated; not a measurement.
{"formula": "Ta6Cr5Ru", "space_group": "Immm", "property": "orbital make-up of the electronic states", "method": {"name": "r²SCAN, with Löwdin's projections of the states", "program": "our DFT code", "known_error": "In our tests on 61 crystals, our DFT code and VASP agreed within 0.05 eV on a centre and 1 point on a share nine times in ten, but another choice of orbitals often changes a share by 10 to 60% of itself, and typically moves a centre by 0.1 eV, or by 0.3 for an early metal's d and 0.7 for a metal's p."}, "notes": ["Our DFT code projects the states on free atoms' orbitals, made orthogonal by Löwdin's method, and our own script averages over energy, so counts and shares are approximate.", "A shell's centre is the mean energy of the middle 80% of its filled states, over all its element's atoms, and its marks are the means around their 10% and 90% points. Its count includes its share of the bonds, so a formally empty shell has one too.", "Energies are from the Fermi level, and states are counted down to −12 eV, or −17 for Ta 5d and Cr 3d. A shell may have gaps between its marks, so its centre is a mean and needn't be a level. Weight in a distant band can pull a mark far out, and the centre too.", "Densities of states are of both spins, and are converged to about 5%, except beside narrow peaks and in dips. Those at the Fermi level are averaged over about 0.1 eV, so beside a steep edge they take in its tail.", "The rest of the states lies in shells that aren't named, such as most elements' outer s, or in no orbital, as between the atoms. Most metals' empty p shells aren't projected on, so their neighbours' counts and shares take in part of that weight.", "These states are calculated without spin–orbit coupling, which would split Ta 5d.", "The remaining notes are on the crystal's structure and ground state.", "r²SCAN puts the magnetic metals Cr, Fe and Co too low in energy beside many of their compounds, so one that has been made can seem unstable, most of all where that element is among its competing phases.", "r²SCAN can give a metal moments that are too large, or that the real one lacks, and can choose the wrong order."], "values": {"filled_shells": {"Ta 5d": {"electrons_per_atom": 3.9, "centre_eV": -2.35, "lower_mark_eV": -4.3, "upper_mark_eV": -0.7}, "Cr 3d": {"electrons_per_atom": 5.2, "centre_eV": -1.56, "lower_mark_eV": -3.5, "upper_mark_eV": -0.4}, "Ru 4d": {"electrons_per_atom": 7.3, "centre_eV": -3.2, "lower_mark_eV": -4.6, "upper_mark_eV": -1.3}}, "states_at_the_fermi_level_per_eV_per_atom": 0.64, "mean_states_per_eV_per_atom_in_ranges_from_the_fermi_level": {"−1.5 to 0 eV": 1.34, "−0.3 to 0 eV": 0.83, "0 to 0.3 eV": 0.54, "0 to 1.5 eV": 0.49}, "shares_at_the_fermi_level_percent": {"Cr 3d": 53, "Ta 5d": 28, "Ru 4d": 3, "the rest": 16}, "states_at_the_fermi_level_per_eV_per_atom_of_its_element": {"Ta 5d": 0.37, "Cr 3d": 0.82, "Ru 4d": 0.22}}, "structure": {"cell": {"a": 4.396, "b": 6.213, "c": 13.135}, "sites": [["Ta", "4g", 0, 0.2459, 0], ["Ta", "8l", 0, 0.2521, 0.3318], ["Cr", "2b", 0, 0.5, 0.5], ["Cr", "4i", 0, 0, 0.1661], ["Cr", "4j", 0.5, 0, 0.3323], ["Ru", "2c", 0.5, 0.5, 0]], "relaxed_in": "r²SCAN", "starting_structure": "a guess, made by putting other elements into a known structure and scaling its cell"}, "ground_state": {"method": "r²SCAN", "program": "our DFT code", "energy_above_hull_meV_per_atom": 63, "magnetic_order": "ferromagnetic"}, "notes_on_the_results": {"notes": ["Within 1.5 eV of the Fermi level the density of states, per eV and atom and averaged over about 0.1 eV, is highest (1.82) at −1.05 eV. It stays above half of that from −2.68 to −0.23 eV, which reaches beyond those 1.5 eV. Within 1.5 eV of the Fermi level it is lowest (0.35) at +0.60 eV."]}, "run_times": {"this_property": ["Our DFT code, r²SCAN single point with density of states (12 atoms, 9×9×9 k-mesh, 16×16×16 k-mesh for the density of states, spin-polarised): 3.0 min on 16 vCPUs (AMD EPYC)."]}}